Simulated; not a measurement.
{"formula": "BaPtAuSn2", "space_group": "P4/nmm", "property": "orbital make-up of the electronic states", "method": {"name": "r²SCAN, with Löwdin's projections of the states", "program": "our DFT code", "known_error": "In our tests on 61 crystals, our DFT code and VASP agreed within 0.05 eV on a centre and 1 point on a share nine times in ten, but another choice of orbitals often changes a share by 10 to 60% of itself, and typically moves a centre by 0.1 eV, or by 0.3 for an early metal's d and 0.7 for a metal's p."}, "notes": ["Our DFT code projects the states on free atoms' orbitals, made orthogonal by Löwdin's method, and our own script averages over energy, so counts and shares are approximate.", "A shell's centre is the mean energy of the middle 80% of its filled states, over all its element's atoms, and its marks are the means around their 10% and 90% points. Its count includes its share of the bonds, so a formally empty shell has one too.", "Energies are from the Fermi level, and states are counted down to −12 eV, or −17 for Ba 5p, Sn 5s and Sn 5p. A shell may have gaps between its marks, so its centre is a mean and needn't be a level. Weight in a distant band can pull a mark far out, and the centre too.", "Densities of states are of both spins, and are converged to about 5%, except beside narrow peaks and in dips. Those at the Fermi level are averaged over about 0.1 eV, so beside a steep edge they take in its tail.", "The rest of the states lies in shells that aren't named, such as most elements' outer s, or in no orbital, as between the atoms. Most metals' empty p shells aren't projected on, so their neighbours' counts and shares take in part of that weight.", "The empty d shell of Ba is projected on for the shares, and not for the counts.", "The d shell of Ba is wide enough to take in part of the neighbours' states, so its weight at the Fermi level can be too high."], "structure": {"origin_choice": 2, "cell": {"a": 4.823, "c": 10.806}, "sites": [["Ba", "2c", 0.25, 0.25, 0.2468], ["Pt", "2c", 0.25, 0.25, 0.6168], ["Au", "2a", 0.75, 0.25, 0], ["Sn", "2b", 0.75, 0.25, 0.5], ["Sn", "2c", 0.25, 0.25, 0.8653]], "relaxed_in": "r²SCAN", "starting_structure": "a calculated one from the Open Quantum Materials Database"}, "values": {"filled_shells": {"Ba 5p": {"electrons_per_atom": 6.0, "centre_eV": -13.47, "lower_mark_eV": -13.6, "upper_mark_eV": -12.7}, "Pt 5d": {"electrons_per_atom": 9.1, "centre_eV": -3.39, "lower_mark_eV": -4.8, "upper_mark_eV": -2.0}, "Au 5d": {"electrons_per_atom": 9.7, "centre_eV": -4.64, "lower_mark_eV": -5.5, "upper_mark_eV": -3.5}, "Sn 5s": {"electrons_per_atom": 1.6, "centre_eV": -7.41, "lower_mark_eV": -9.3, "upper_mark_eV": -2.1}, "Sn 5p": {"electrons_per_atom": 3.0, "centre_eV": -2.88, "lower_mark_eV": -6.3, "upper_mark_eV": -0.4}}, "states_at_the_fermi_level_per_eV_per_atom": 0.46, "mean_states_per_eV_per_atom_in_ranges_from_the_fermi_level": {"−1.5 to 0 eV": 0.51, "−0.3 to 0 eV": 0.46, "0 to 0.3 eV": 0.43, "0 to 1.5 eV": 0.36}, "shares_at_the_fermi_level_percent": {"Sn 5p": 47, "Ba 5d": 23, "Pt 5d": 10, "Au 5d": 5, "Sn 5s": 4, "the rest": 10}, "states_at_the_fermi_level_per_eV_per_atom_of_its_element": {"Ba 5d": 0.53, "Pt 5d": 0.24, "Au 5d": 0.11, "Sn 5s": 0.045, "Sn 5p": 0.55}}, "ground_state": {"method": "r²SCAN", "program": "our DFT code", "energy_above_hull_meV_per_atom": 0, "magnetic_order": "none"}, "notes_on_the_results": {"notes": ["Within 1.5 eV of the Fermi level the density of states, per eV and atom and averaged over about 0.1 eV, is highest (0.61) at −0.55 eV. Within 1.5 eV of the Fermi level it is lowest (0.22) at +1.35 eV.", "These states are calculated without spin–orbit coupling, which would split Au 5d, Ba 5p, Pt 5d and Sn 5p."]}, "run_times": {"this_property": ["Our DFT code, r²SCAN single point with density of states, 2 runs (10 atoms, 256 k-points, 1,176-point k-mesh for the density of states): 25 s each on 16 vCPUs (AMD EPYC).", "Of these, the runs added for the analysis of the shells (methods run: r²SCAN) used 6.7 vCPU-minutes.", "Of these, the runs added for the analysis of the Fermi level (methods run: r²SCAN) used 6.7 vCPU-minutes.", "A calculation may also rest on runs that weren't added for it."]}}